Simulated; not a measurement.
{"material": "Pt₂Sn₃ on Ge(110)", "family": "metallic compounds on silicon and germanium", "design": {"semiconductor": "Ge", "face": "(110)", "contact": "Pt2Sn3"}, "name": "Pt₂Sn₃ on Ge(110)", "semiconductor": "Ge", "semiconductor_face": "(110)", "contact": "Pt2Sn3", "contact_structure": "relaxed from COD 1522860", "contact_space_group": "P6_3/mmc", "spin": "none, so any magnetic order is left out", "terminating_element": null, "segregated_element": null, "method": "Periodic cells of alternating semiconductor and contact, each with two interfaces and its own orientation of the contact, which takes the strain. The learned potential PET-MAD chose each cell's endings and arrangement. Our DFT code then relaxed all but the semiconductor's middle in r²SCAN (PAW, 480 eV). A barrier joins r²SCAN's Fermi level to the bulk's HSE06 band edges through the electrostatic potential in that middle, with spin–orbit coupling in the valence edge. It and the interface energy are means of the cell's two interfaces. The interface energy is against the bulk semiconductor and the strained contact, whose strain energy is the learned potential's, at the chemical potentials given, which are in the middle of any range that is left free, and against the pure element for any added atoms. That with no reservoir has each cell at the potentials that favour it least, of those that the two crystals allow. A relaxation has settled once its forces are under 0.12 eV/Å and the next step promises under 0.03 eV, or once they are under 0.35 eV/Å and two steps have gained under 0.03 eV.", "check_against_measurements": {"summary": "This method failed its comparison with measurements on such contacts. Against published barriers of 12 compound contacts on Si and Ge, half of them sputtered nitrides and most with one reading, it was 0.30 eV off (root mean square). The difference between two contacts was 0.36 eV off, which is worse than the 0.26 eV of predicting none, and had the right sign in only 7 of 18 pairs that differ by 0.2 eV or more. Three of the nitrides, including the worst miss, had an amorphous layer at the interface, which the calculation lacks, but it fails without them too. SiGe and interface energies are unchecked. So these values are this method's, and aren't known to be a real contact's.", "properties": {}}, "known_limit": "In the comparison with measurements, six of the seven contacts on Ge whose electron barriers were calculated under 0.35 eV measure 0.49 to 0.60 eV. So a low calculated electron barrier on Ge, or a high one for holes, is probably not a real contact's.", "notes": ["with one cell, the barrier is that of the arrangement found, and another search could give a different one", "every interface is clean and at 0 K; the search lets the outer 3 to 4 Å of each crystal mix, which for a reactive metal can take up most or all of the contact, as that may be only 11 Å thick", "the search is short and can miss the lowest arrangement, and the barriers have no image lowering or band bending", "the k-mesh is shifted to leave out the zone's centre, so states at a band's very edge aren't sampled; a negative barrier means that the Fermi level lies in the band, and its size is rough", "VASP supplied the band edges' small steps from the k-mesh to the true extrema, and the spin–orbit shift"], "caution": "Some of these results are doubtful; see the notes after them.", "electron_barrier_eV": 0.66, "hole_barrier_eV": -0.0, "hse06_band_gap_eV": 0.65, "interface_energy_J_per_m2": 0.78, "interface_energy_with_no_reservoir_J_per_m2": 0.84, "values_are": "means over the cells", "cells_without_a_result": 0, "barrier_standard_error_eV": 0.14, "barrier_standard_error_is": "from the 0.14 eV by which such a contact's cells usually scatter", "chemical_potentials_against_the_elements_eV": {"Ge": 0.0, "Pt": -0.73, "Sn": -0.49}, "cells": [{"contact_face": "(0001)", "contact_strains_percent": [6.0, 3.9], "area_angstrom2": 91.1, "formula": "Ge98Pt25Sn39", "electron_barrier_eV": 0.66, "hole_barrier_eV": -0.0, "interface_energy_J_per_m2": 0.78, "k_mesh": [4, 2, 1], "largest_force_eV_per_angstrom": 0.087, "relaxation_settled": true, "thickest_mixed_layer_angstrom": 0.0, "contact_atoms": 64, "contact_atoms_over_3.6_angstrom_from_the_semiconductors": 44, "structure_from_the_learned_potential": {"lattice_angstrom": [[-8.027, 0.0, 0.0], [-4.013, -11.351, 0.0], [-4.758, -5.552, 40.846]], "species": ["Sn", "Sn", "Sn", "Sn", "Sn", "Pt", "Pt", "Pt", "Pt", "Pt", "Sn", "Sn", "Sn", "Sn", "Sn", "Ge", "Ge", "Ge", "Ge", "Ge", "Ge", "Ge", "Ge", "Ge", "Ge", "Ge", "Ge", "Ge", "Ge", "Ge", "Ge", "Ge", "Ge", "Ge", "Ge", "Ge", "Ge", "Ge", "Ge", "Ge", "Ge", "Ge", "Ge", "Ge", "Ge", "Ge", "Ge", "Ge", "Ge", "Ge", "Ge", "Ge", "Ge", "Ge", "Ge", "Ge", "Ge", "Ge", "Ge", "Ge", "Ge", "Ge", "Ge", "Ge", "Ge", "Ge", "Ge", "Ge", "Ge", "Ge", "Ge", "Ge", "Ge", "Ge", "Ge", "Ge", "Ge", "Ge", "Ge", "Ge", "Ge", "Ge", "Ge", "Ge", "Ge", "Ge", "Ge", "Ge", "Ge", "Ge", "Ge", "Ge", "Ge", "Ge", "Ge", "Ge", "Ge", "Ge", "Ge", "Ge", "Ge", "Ge", "Ge", "Ge", "Ge", "Ge", "Ge", "Ge", "Ge", "Ge", "Ge", "Ge", "Pt", "Ge", "Sn", "Sn", "Sn", "Pt", "Pt", "Sn", "Pt", "Pt", "Sn", "Sn", "Sn", "Sn", "Sn", "Pt", "Pt", "Pt", "Pt", "Pt", "Sn", "Sn", "Sn", "Sn", "Sn", "Sn", "Sn", "Sn", "Sn", "Sn", "Pt", "Pt", "Pt", "Pt", "Pt", "Sn", "Sn", "Sn", "Sn", "Sn", "Pt", "Pt", "Pt", "Pt", "Pt", "Sn", "Sn", "Sn", "Sn", "Sn"], "cartesian_positions_angstrom": [[-3.348, -8.717, -15.026], [-7.514, -6.634, -14.886], [-7.288, -1.867, -14.867], [-7.343, -10.783, -14.83], [-3.573, -3.968, -14.738], [-10.21, -6.534, -14.014], [-6.249, -4.324, -13.998], [-9.967, -10.885, -14.038], [-5.863, -8.599, -13.962], [-1.942, -1.8, -13.769], [-8.876, -4.388, -13.184], [-4.532, -10.854, -13.064], [-4.672, -6.339, -12.862], [-9.473, -8.686, -12.449], [-4.35, -1.164, -12.437], [-6.308, -2.949, -11.914], [-6.939, -8.115, -11.701], [-0.722, -2.106, -11.509], [-3.885, -5.639, -10.266], [-1.694, -4.308, -10.249], [-4.252, -11.252, -10.152], [-7.737, -5.94, -10.155], [-10.176, -9.886, -10.105], [-8.163, -11.329, -10.023], [-6.254, -9.792, -9.971], [-5.901, -4.296, -9.928], [-3.986, -7.023, -8.124], [-1.968, -2.927, -8.1], [-8.073, -1.364, -8.068], [-3.992, -1.452, -8.051], [-10.065, -8.522, -8.045], [-6.044, -2.804, -8.003], [-8.037, -7.11, -8.01], [-6.011, -8.459, -7.957], [-10.033, -9.932, -6.02], [-6.02, -9.932, -6.02], [-6.02, -4.257, -6.02], [-2.007, -4.257, -6.02], [-8.027, -5.676, -6.02], [-4.013, -5.676, -6.02], [-8.027, -11.351, -6.02], [-4.013, -11.351, -6.02], [-8.027, -7.095, -4.013], [-4.013, -7.095, -4.013], [-4.013, -1.419, -4.013], [-8.027, -1.419, -4.013], [-6.02, -2.838, -4.013], [-2.007, -2.838, -4.013], [-6.02, -8.514, -4.013], [-10.033, -8.514, -4.013], [-6.02, -4.257, -2.007], [-2.007, -4.257, -2.007], [-6.02, -9.932, -2.007], [-10.033, -9.932, -2.007], [-8.027, -11.351, -2.007], [-4.013, -11.351, -2.007], [-4.013, -5.676, -2.007], [-8.027, -5.676, -2.007], [-4.013, -1.419, 0.0], [-8.027, -1.419, 0.0], [-4.013, -7.095, 0.0], [-8.027, -7.095, 0.0], [-6.02, -8.514, 0.0], [-10.033, -8.514, 0.0], [-2.007, -2.838, 0.0], [-6.02, -2.838, 0.0], [-6.02, -9.932, 2.007], [-10.033, -9.932, 2.007], [-2.007, -4.257, 2.007], [-6.02, -4.257, 2.007], [-4.013, -5.676, 2.007], [-8.027, -5.676, 2.007], [-4.013, -11.351, 2.007], [-8.027, -11.351, 2.007], [-4.013, -7.095, 4.013], [-8.027, -7.095, 4.013], [-8.027, -1.419, 4.013], [-4.013, -1.419, 4.013], [-2.007, -2.838, 4.013], [-6.02, -2.838, 4.013], [-10.033, -8.514, 4.013], [-6.02, -8.514, 4.013], [-2.007, -4.257, 6.02], [-6.02, -4.257, 6.02], [-10.033, -9.932, 6.02], [-6.02, -9.932, 6.02], [-4.013, -11.351, 6.02], [-8.027, -11.351, 6.02], [-8.027, -5.676, 6.02], [-4.013, -5.676, 6.02], [-8.016, -7.112, 7.994], [-8.03, -1.449, 7.986], [-2.023, -2.843, 8.019], [-4.01, -1.411, 8.043], [-10.032, -8.519, 8.048], [-6.011, -2.858, 8.07], [-4.027, -7.075, 8.079], [-6.02, -8.538, 8.07], [-8.041, -5.669, 9.963], [-0.014, 0.014, 9.923], [-10.008, -9.988, 10.034], [-2.036, -4.247, 10.034], [-3.947, -0.017, 10.082], [-4.04, -5.676, 10.141], [-6.055, -4.234, 10.139], [-5.981, -9.834, 10.202], [-7.967, -7.173, 11.896], [-9.988, -8.597, 12.081], [-8.037, -1.328, 11.952], [-4.081, -1.585, 12.067], [-3.93, -7.145, 12.159], [-1.912, -2.859, 12.154], [-5.98, -8.565, 12.339], [-6.186, -2.928, 12.3], [-4.31, -10.423, 13.414], [-8.921, -5.117, 13.433], [-7.622, -10.362, 13.424], [-9.96, -9.614, 14.349], [-2.893, -1.498, 14.295], [-5.9, -6.662, 14.403], [-3.122, -6.289, 14.365], [-6.698, -4.03, 14.437], [-4.093, -3.889, 14.942], [-8.964, -2.826, 15.763], [-5.116, -0.53, 15.805], [-9.141, -7.54, 15.896], [-5.063, -9.757, 16.136], [-10.506, -9.647, 17.113], [-6.525, -7.554, 16.905], [-2.277, -5.102, 16.846], [-6.369, -2.739, 16.918], [-2.435, -0.645, 16.977], [-7.844, -9.778, 17.912], [-3.851, -7.23, 17.691], [-7.589, -5.126, 17.653], [-3.734, -2.911, 17.818], [-7.774, -0.624, 17.89], [-10.493, -9.612, 19.789], [-6.425, -7.447, 19.699], [-2.259, -5.163, 19.584], [-6.38, -2.873, 19.7], [-2.39, -0.64, 19.742], [-7.751, -9.725, 20.622], [-3.709, -7.298, 20.492], [-7.692, -5.143, 20.495], [-3.668, -2.987, 20.48], [-7.728, -0.608, 20.577], [-5.202, -0.551, 21.838], [-5.233, -9.688, 21.877], [-9.208, -7.392, 21.865], [-5.187, -5.17, 21.808], [-9.249, -2.933, 21.863], [-8.272, -9.6, 23.375], [-4.193, -7.458, 23.249], [-8.121, -5.147, 23.28], [-4.128, -2.841, 23.163], [-8.294, -0.676, 23.268], [-10.894, -9.794, 24.09], [-6.766, -7.389, 24.203], [-2.741, -5.186, 24.006], [-6.73, -2.858, 24.005], [-2.856, -0.498, 24.078]]}, "structure_relaxed_in_r2scan": {"lattice_angstrom": [[-8.027, 0.0, 0.0], [-4.013, -11.351, 0.0], [-4.636, -5.553, 40.862]], "species": ["Sn", "Sn", "Sn", "Sn", "Sn", "Pt", "Pt", "Pt", "Pt", "Pt", "Sn", "Sn", "Sn", "Sn", "Sn", "Ge", "Ge", "Ge", "Ge", "Ge", "Ge", "Ge", "Ge", "Ge", "Ge", "Ge", "Ge", "Ge", "Ge", "Ge", "Ge", "Ge", "Ge", "Ge", "Ge", "Ge", "Ge", "Ge", "Ge", "Ge", "Ge", "Ge", "Ge", "Ge", "Ge", "Ge", "Ge", "Ge", "Ge", "Ge", "Ge", "Ge", "Ge", "Ge", "Ge", "Ge", "Ge", "Ge", "Ge", "Ge", "Ge", "Ge", "Ge", "Ge", "Ge", "Ge", "Ge", "Ge", "Ge", "Ge", "Ge", "Ge", "Ge", "Ge", "Ge", "Ge", "Ge", "Ge", "Ge", "Ge", "Ge", "Ge", "Ge", "Ge", "Ge", "Ge", "Ge", "Ge", "Ge", "Ge", "Ge", "Ge", "Ge", "Ge", "Ge", "Ge", "Ge", "Ge", "Ge", "Ge", "Ge", "Ge", "Ge", "Ge", "Ge", "Ge", "Ge", "Ge", "Ge", "Ge", "Ge", "Ge", "Pt", "Ge", "Sn", "Sn", "Sn", "Pt", "Pt", "Sn", "Pt", "Pt", "Sn", "Sn", "Sn", "Sn", "Sn", "Pt", "Pt", "Pt", "Pt", "Pt", "Sn", "Sn", "Sn", "Sn", "Sn", "Sn", "Sn", "Sn", "Sn", "Sn", "Pt", "Pt", "Pt", "Pt", "Pt", "Sn", "Sn", "Sn", "Sn", "Sn", "Pt", "Pt", "Pt", "Pt", "Pt", "Sn", "Sn", "Sn", "Sn", "Sn"], "cartesian_positions_angstrom": [[-3.352, -8.696, -15.034], [-7.482, -6.627, -14.907], [-7.291, -1.864, -14.908], [-7.347, -10.798, -14.837], [-3.558, -3.992, -14.776], [-10.18, -6.516, -14.017], [-6.222, -4.334, -14.024], [-9.982, -10.882, -14.071], [-5.859, -8.585, -13.937], [-1.949, -1.783, -13.853], [-8.845, -4.361, -13.209], [-4.517, -10.843, -13.046], [-4.636, -6.358, -12.824], [-9.497, -8.7, -12.439], [-4.362, -1.19, -12.461], [-6.343, -2.984, -11.928], [-6.97, -8.111, -11.684], [-0.753, -2.102, -11.534], [-3.874, -5.609, -10.233], [-1.672, -4.292, -10.2], [-4.257, -11.279, -10.098], [-7.718, -5.961, -10.139], [-10.184, -9.906, -10.082], [-8.157, -11.341, -10.04], [-6.252, -9.797, -9.968], [-5.911, -4.295, -9.924], [-3.976, -7.026, -8.111], [-1.978, -2.916, -8.08], [-8.077, -1.385, -8.038], [-4.005, -1.45, -8.058], [-10.06, -8.528, -8.04], [-6.049, -2.809, -8.001], [-8.031, -7.126, -8.003], [-5.998, -8.466, -7.956], [-10.033, -9.932, -6.02], [-6.02, -9.932, -6.02], [-6.02, -4.257, -6.02], [-2.007, -4.257, -6.02], [-8.027, -5.676, -6.02], [-4.013, -5.676, -6.02], [-8.027, -11.351, -6.02], [-4.013, -11.351, -6.02], [-8.027, -7.095, -4.013], [-4.013, -7.095, -4.013], [-4.013, -1.419, -4.013], [-8.027, -1.419, -4.013], [-6.02, -2.838, -4.013], [-2.007, -2.838, -4.013], [-6.02, -8.514, -4.013], [-10.033, -8.514, -4.013], [-6.02, -4.257, -2.007], [-2.007, -4.257, -2.007], [-6.02, -9.932, -2.007], [-10.033, -9.932, -2.007], [-8.027, -11.351, -2.007], [-4.013, -11.351, -2.007], [-4.013, -5.676, -2.007], [-8.027, -5.676, -2.007], [-4.013, -1.419, 0.0], [-8.027, -1.419, 0.0], [-4.013, -7.095, 0.0], [-8.027, -7.095, 0.0], [-6.02, -8.514, 0.0], [-10.033, -8.514, 0.0], [-2.007, -2.838, 0.0], [-6.02, -2.838, 0.0], [-6.02, -9.932, 2.007], [-10.033, -9.932, 2.007], [-2.007, -4.257, 2.007], [-6.02, -4.257, 2.007], [-4.013, -5.676, 2.007], [-8.027, -5.676, 2.007], [-4.013, -11.351, 2.007], [-8.027, -11.351, 2.007], [-4.013, -7.095, 4.013], [-8.027, -7.095, 4.013], [-8.027, -1.419, 4.013], [-4.013, -1.419, 4.013], [-2.007, -2.838, 4.013], [-6.02, -2.838, 4.013], [-10.033, -8.514, 4.013], [-6.02, -8.514, 4.013], [-2.007, -4.257, 6.02], [-6.02, -4.257, 6.02], [-10.033, -9.932, 6.02], [-6.02, -9.932, 6.02], [-4.013, -11.351, 6.02], [-8.027, -11.351, 6.02], [-8.027, -5.676, 6.02], [-4.013, -5.676, 6.02], [-8.023, -7.113, 8.0], [-8.03, -1.447, 7.98], [-2.02, -2.837, 8.017], [-4.022, -1.425, 8.034], [-10.035, -8.519, 8.052], [-6.018, -2.853, 8.056], [-4.025, -7.079, 8.064], [-6.019, -8.533, 8.075], [-8.033, -5.69, 9.998], [-0.011, 0.018, 9.918], [-10.013, -9.97, 10.047], [-2.035, -4.272, 10.01], [-3.955, -0.013, 10.058], [-4.055, -5.66, 10.112], [-6.067, -4.226, 10.115], [-5.997, -9.85, 10.182], [-7.986, -7.21, 11.946], [-10.03, -8.574, 12.113], [-8.026, -1.344, 11.936], [-4.072, -1.582, 12.048], [-3.991, -7.133, 12.111], [-1.908, -2.864, 12.087], [-5.996, -8.594, 12.318], [-6.162, -2.932, 12.269], [-4.304, -10.432, 13.393], [-8.943, -5.098, 13.429], [-7.603, -10.402, 13.434], [-9.96, -9.708, 14.329], [-2.814, -1.571, 14.26], [-5.906, -6.687, 14.373], [-3.163, -6.245, 14.299], [-6.708, -4.026, 14.396], [-4.133, -3.884, 14.943], [-8.943, -2.859, 15.76], [-5.119, -0.548, 15.826], [-9.206, -7.563, 15.843], [-5.119, -9.748, 16.122], [-10.591, -9.643, 17.112], [-6.572, -7.55, 16.884], [-2.285, -5.083, 16.827], [-6.411, -2.741, 16.902], [-2.478, -0.64, 16.942], [-7.921, -9.759, 17.9], [-3.888, -7.217, 17.685], [-7.634, -5.134, 17.67], [-3.775, -2.909, 17.813], [-7.828, -0.622, 17.885], [-10.532, -9.592, 19.777], [-6.451, -7.423, 19.677], [-2.291, -5.156, 19.572], [-6.417, -2.852, 19.676], [-2.423, -0.633, 19.706], [-7.78, -9.7, 20.583], [-3.758, -7.275, 20.45], [-7.752, -5.105, 20.46], [-3.72, -2.976, 20.459], [-7.781, -0.566, 20.546], [-5.242, -0.554, 21.893], [-5.27, -9.699, 21.937], [-9.217, -7.393, 21.902], [-5.214, -5.161, 21.862], [-9.25, -2.924, 21.873], [-8.127, -9.612, 23.365], [-4.033, -7.472, 23.214], [-7.956, -5.158, 23.276], [-4.012, -2.821, 23.17], [-8.165, -0.709, 23.261], [-10.788, -9.808, 24.109], [-6.647, -7.396, 24.223], [-2.626, -5.179, 24.022], [-6.629, -2.87, 24.058], [-2.749, -0.514, 24.113]]}}], "notes_on_the_results": {"notes": ["at hole barriers under 0.02 eV the Fermi level is inside r²SCAN's own valence band, whose holes may hold the barrier up", "the search could add or remove atoms at the chemical potentials given, as if from a reservoir, and the interface energy includes what that gained; had the two crystals been their only source, with pure elements left over, the same cells would give 0.84 J/m², or less if those elements reacted in turn"]}, "run_times": ["structure search with the learned potential PET-MAD (162 atoms): 737 s on 16 vCPUs (AMD EPYC).", "r²SCAN relaxation in our DFT code (162 atoms): 216 s on 16 vCPUs (AMD EPYC).", "r²SCAN single point in our DFT code (162 atoms): 448 s on 60 vCPUs (AMD EPYC)."]}